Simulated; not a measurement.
{"formula": "Mg3MnAu6", "space_group": "P2_1/m", "property": "Mössbauer parameters", "of": {"nucleus": "197Au"}, "method": {"name": "r²SCAN", "program": "dft", "known_error": "Those of linear gold(I) were 11 to 38% too small, and those of square-planar gold(III) up to 1.9 mm/s off, most of all where the measured one is near zero. These runs use the DFT code's usual PAW data, as the ground state did."}, "notes": ["The hyperfine field rests on the calculated magnetic order, leaves out its orbital and dipolar parts, which can be as large, and isn't given as a value. It has hardly been tested at this nucleus, and may be several times off.", "Spin–orbit coupling is left out, which can move the gradients at and beside Au. In our tests it moved some heavy elements' by next to nothing, and Bi's in Bi₂Se₃ by over half.", "The gradients are those of the magnetic state, whose order, uneven filling of the orbitals or slight distortion can give a site a gradient or an asymmetry that the structure's symmetry forbids.", "The line was fitted to shifts from −1.47 to +2.45 mm/s, so one outside that range may be further off.", "The remaining notes are on the crystal's structure and ground state.", "r²SCAN can give a metal moments that are too large, or that the real one lacks, and can choose the wrong order."], "caution": "Some of these results are doubtful; see the notes after them.", "values": {"sites": {"Au1": {"isomer_shift_mm_per_s": null, "quadrupole_splitting_mm_per_s": 0.84, "Vzz_1e21_V_per_m2": 7.69, "asymmetry": 0.39, "Vzz_axis": "at 83° to its shortest bond (to Mg)", "contact_hyperfine_field_T": null}, "Au2": {"isomer_shift_mm_per_s": null, "quadrupole_splitting_mm_per_s": -0.44, "Vzz_1e21_V_per_m2": -4.05, "asymmetry": 0.29, "Vzz_axis": "at 42° to its shortest bond (to Mn)", "contact_hyperfine_field_T": null}, "Au3": {"isomer_shift_mm_per_s": null, "quadrupole_splitting_mm_per_s": 0.63, "Vzz_1e21_V_per_m2": 5.94, "asymmetry": 0.05, "Vzz_axis": "along a", "contact_hyperfine_field_T": null}, "Au4": {"isomer_shift_mm_per_s": null, "quadrupole_splitting_mm_per_s": 0.32, "Vzz_1e21_V_per_m2": 3.01, "asymmetry": 0.27, "Vzz_axis": "at 85° to its shortest bond (to Au)", "contact_hyperfine_field_T": null}, "Au5": {"isomer_shift_mm_per_s": null, "quadrupole_splitting_mm_per_s": -0.79, "Vzz_1e21_V_per_m2": -7.42, "asymmetry": 0.06, "Vzz_axis": "towards a neighbouring Au", "contact_hyperfine_field_T": null}, "Au6": {"isomer_shift_mm_per_s": null, "quadrupole_splitting_mm_per_s": -0.73, "Vzz_1e21_V_per_m2": -6.42, "asymmetry": 0.66, "Vzz_axis": "along its bonds to Au and Mg", "contact_hyperfine_field_T": null}}}, "structure": {"cell": {"a": 7.771, "b": 4.711, "c": 10.14, "beta": 111.26}, "sites": [["Mg", "2e", 0.0477, 0.25, 0.3796], ["Mg", "2e", 0.2754, 0.25, 0.9854], ["Mg", "2e", 0.856, 0.25, 0.7819], ["Mn", "2e", 0.4547, 0.25, 0.5796], ["Au", "2e", 0.1539, 0.25, 0.6747], ["Au", "2e", 0.3646, 0.25, 0.2902], ["Au", "2e", 0.5582, 0.25, 0.8659], ["Au", "2e", 0.6677, 0.25, 0.1696], ["Au", "2e", 0.7532, 0.25, 0.4866], ["Au", "2e", 0.9743, 0.25, 0.0789]], "relaxed_in": "r²SCAN", "starting_structure": "a calculated one from the Alexandria database"}, "ground_state": {"method": "r²SCAN", "program": "dft", "energy_above_hull_meV_per_atom": 25, "magnetic_order": "antiferromagnetic", "kind_of_order_is_decided_in_this_method": false}, "notes_on_the_results": {"notes": ["The parameters are for atoms at rest. Velocities are for the γ ray of 77.3 keV. The splitting has the sign of eQVzz, for the ground level's tabulated quadrupole moment Q of +547 mb (Stone, IAEA, INDC(NDS)-0833, 2021). A site's number counts its element's sites in the structure's order.", "At Au1 the isomer shift comes out as +3.18 mm/s.", "At Au1, a coarser mesh of k-points changes the quadrupole splitting by 0.09 mm/s.", "At Au1 the calculation gives a contact hyperfine field of size 29.7 T.", "At Au2 the isomer shift comes out as +3.18 mm/s.", "At Au2 the calculation gives a contact hyperfine field of size 119.3 T.", "At Au3 the isomer shift comes out as +2.85 mm/s.", "At Au3, a coarser mesh of k-points changes the quadrupole splitting by 0.05 mm/s.", "At Au3 the calculation gives a contact hyperfine field of size 70.5 T.", "At Au4 the isomer shift comes out as +1.20 mm/s.", "At Au4, a coarser mesh of k-points changes the quadrupole splitting by 0.04 mm/s.", "At Au4 the calculation gives a contact hyperfine field of size 31.2 T.", "At Au5 the isomer shift comes out as +3.49 mm/s.", "At Au5, a coarser mesh of k-points changes the quadrupole splitting by 0.04 mm/s.", "At Au5 the calculation gives a contact hyperfine field of size 110.5 T.", "At Au6 the isomer shift comes out as +3.27 mm/s.", "At Au6, a coarser mesh of k-points changes the quadrupole splitting by 0.05 mm/s.", "At Au6 the calculation gives a contact hyperfine field of size 0.5 T.", "By Löwdin's projections in the DFT code, Au1's d orbitals hold 9.81 electrons, and dxy + dx²−y² − (dxz + dyz)/2 − dz² is 0.00, with z along the axis of Vzz; Au5's d orbitals hold 9.77 electrons, and dxy + dx²−y² − (dxz + dyz)/2 − dz² is +0.01, with z along the axis of Vzz; Au6's d orbitals hold 9.82 electrons, and dxy + dx²−y² − (dxz + dyz)/2 − dz² is 0.00, with z along the axis of Vzz. These counts move charge from anions to cations, so they compare only between sites with like neighbours, and to about 0.03 electron. A positive imbalance makes Vzz more positive, but uneven p orbitals, which aren't counted, often outweigh it.", "The isomer shift is against a source in Pt, from the density at the nucleus by a straight line that is fitted to the measured shifts of 12 sites. It misses those by nearly a fifth of their range, so the shift isn't given as a value.", "The remaining notes are on the crystal's structure and ground state.", "The magnetic order is undecided, since the lowest states are too close to rank with confidence."]}, "run_times": {"this_property": ["r²SCAN single point with electric field gradients (40 atoms, 140 k-points, spin-polarised): 10 min on 16 vCPUs (Intel Xeon).", "r²SCAN single point with electric field gradients on a coarser k-mesh as a check, 3 runs (40 atoms, 84 k-points, spin-polarised): 95 s to 4.3 min each on 16 vCPUs (Intel Xeon), summing to 10 min.", "r²SCAN search for the lowest filling of the orbitals with electric field gradients on a coarser k-mesh as a check (40 atoms, 84 k-points, spin-polarised): 4.8 min on 16 vCPUs (Intel Xeon).", "r²SCAN single point (40 atoms, 140 k-points, spin-polarised): 5.5 min on 16 vCPUs (Intel Xeon).", "Together these used 8.2 vCPU-hours."]}}